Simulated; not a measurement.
{"formula": "SrNiGa", "space_group": "C2/m", "property": "electric field gradients and quadrupole couplings", "method": {"name": "r²SCAN", "program": "our DFT code", "known_error": "In our tests on 74 crystals, 83 quadrupole couplings of various elements lay typically 10% from the measured ones, and within 25% four times in five, though small ones can be far off."}, "notes": ["The gradients are for atoms at rest. Vzz is the tensor's principal value of largest size. A coupling is the size of eQVzz/h, for the isotope's tabulated quadrupole moment Q (Stone, IAEA, INDC(NDS)-0833, 2021).", "The gradient at Ni is less sure than the known error says. In our repeats of gradients over 0.3 × 10²¹ V/m² that passed our other checks, our DFT code's and VASP's sizes differed by over a quarter at 17 of 48 sites of Ni and 12 of 44 of Ir, against 4% of all others."], "caution": "Some of these results are doubtful; see the notes after them.", "structure": {"cell": {"a": 11.529, "b": 4.047, "c": 7.258, "beta": 129.92}, "sites": [["Sr", "4i", 0.0676, 0, 0.3019], ["Ni", "4i", 0.3686, 0, 0.3085], ["Ga", "4i", 0.2781, 0, 0.8936]], "relaxed_in": "r²SCAN", "starting_structure": "a calculated one from the Alexandria database"}, "values": {"sites": {"Sr": {"Vzz_1e21_V_per_m2": 4.25, "asymmetry": 0.51, "isotope": "87Sr", "quadrupole_coupling_size_MHz": 31.4, "highest_NQR_line_MHz": 5.11}, "Ni": {"Vzz_1e21_V_per_m2": -0.85, "asymmetry": 0.28, "isotope": "61Ni", "quadrupole_coupling_size_MHz": 3.32, "highest_NQR_line_MHz": 1.68}, "Ga": {"Vzz_1e21_V_per_m2": 4.24, "asymmetry": 0.24, "Vzz_axis": "at 70° to its shortest bond (to Ni)", "isotope": "69Ga", "quadrupole_coupling_size_MHz": 17.6, "highest_NQR_line_MHz": 8.86}}}, "ground_state": {"method": "r²SCAN", "program": "our DFT code", "energy_above_hull_meV_per_atom": 96, "magnetic_order": "none"}, "notes_on_the_results": {"notes": ["By Löwdin's projections, Ga's p orbital along the axis of Vzz holds 0.75 electrons, and the two across it 0.77 each on average. These counts move charge from anions to cations, so they compare only between sites with like neighbours, and to about 0.03 electron. In our tests an imbalance of under 0.2 electron followed the gradient poorly.", "At Sr and Ni, a coarser mesh of k-points may change the gradient by up to a quarter, or by 0.04 × 10²¹ V/m² where it is small.", "The remaining notes are on the crystal's structure and ground state.", "Another structure of this formula, one from Alexandria in space group P4/nmm, lies 60 meV per atom below the crystal."]}, "run_times": {"this_property": ["Our DFT code, r²SCAN single point with electric field gradients, 2 runs (6 atoms): 18 s (3,200 k-points) and 30 s (1,536 k-points) on 16 vCPUs.", "Our DFT code, r²SCAN single point (6 atoms, 672 k-points): 75 s on 4 vCPUs (Intel Xeon).", "Together these used 18 vCPU-minutes."]}}